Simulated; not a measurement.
{"formula": "Mg3Si6P8", "space_group": "P4_332", "property": "point defect", "of": {"defect": "interstitial H"}, "method": {"name": "r²SCAN supercell at one k-point, searched from several starting structures in PBEsol, corrected for its size, and set against HSE06's band edges", "program": "VASP 6.6.1, with our DFT code for the band edges and the permittivity, and pydefect 0.10.1 for the correction", "known_error": "Hydrogen's levels were 0.07 eV from measured ones on average in eight semiconductors; formation energies were 0.5 eV off for Schottky and Frenkel pairs, nearly all in halides, and a like calculation of neutral oxygen vacancies was 0.8 eV off."}, "notes": ["Only its likeliest places were calculated, so a lower one may have been missed. Only the nearest neighbours are listed, so longer bonds may be left out. HSE06 often makes so wide a gap too narrow, by a few tenths of an eV or, in the widest, by over 2 eV, so levels may lie further from one edge or both than is given, and one just inside the true gap may be missed. The edges' error also passes into the formation energies of charged states, and of those with a shallow or localised carrier.", "The remaining notes are on the crystal's structure and ground state.", "The gap in r²SCAN is typically 20 to 30% too narrow, by our tests."], "structure": {"cell": {"a": 11.287}, "sites": [["Mg", "4a", 0.125, 0.125, 0.125], ["Mg", "8c", 0.4888, 0.4888, 0.4888], ["Si", "24e", 0.049, 0.3198, 0.4205], ["P", "8c", 0.3537, 0.3537, 0.3537], ["P", "24e", 0.1117, 0.1374, 0.3757]], "relaxed_in": "r²SCAN", "starting_structure": "a calculated one from the Open Quantum Materials Database"}, "values": {"host_band_gap_eV": 2.69, "stable_charges": [1, -1], "transition_levels": [{"charges": "+1/-1", "above_valence_band_eV": 1.84, "below_conduction_band_eV": 0.85}], "formation_energy_with_fermi_level_at_valence_band_top_eV": {"+1": -0.19, "0": 2.34, "-1": 3.48}, "formation_energy_with_fermi_level_in_mid_gap_eV": 1.15, "growth_for_these_energies": {"favours_the_defect": "most", "chemical_potentials_from_elements_at_0_K_eV": {"H": -0.71}, "in_equilibrium_with": ["H₂ gas at 1000 K and 1 bar"]}}, "ground_state": {"method": "r²SCAN", "program": "our DFT code", "energy_above_hull_meV_per_atom": 8, "magnetic_order": "none"}, "notes_on_the_results": {"notes": ["Charges from +1 to −1 were calculated, in a supercell of 68 atoms whose images lie 11.3 Å apart. There, at one mean-value k-point, away from Γ, VASP relaxed 14 defect structures with PBEsol, and then, with r²SCAN, the best at each charge that the defect held. A relaxation stops, often at its first step in the second functional, once it is predicted to gain under 4 meV more in the first or 8 meV in the second, and that gain is counted. One that runs out of steps may have up to 50 meV left. The size correction (after Kumagai and Oba) uses a static permittivity of 10.9.", "Aligned by the mean electrostatic potential, HSE06's valence-band top lies 0.32 eV below r²SCAN's, and its conduction-band bottom 0.13 eV above r²SCAN's, whose gap is 2.24 eV with the supercell's settings. Unless it is said below, a deep level stays put while those edges move, so its depth changes by that edge's shift.", "The level (+1/−1) takes more than one electron at once (negative U), and there the charge 0 lies 0.69 eV higher.", "At a charge of +1, it has 1 P at 1.43 Å. At a charge of −1, it has 1 Si at 1.55 Å.", "H₂ is taken as no richer than at 1000 K and 1 bar, and all else is at 0 K. With the Fermi level less than 0.19 eV above the valence-band top its energy is below zero, so it would form until it had pushed the Fermi level back."]}, "run_times": {"this_property": ["Our DFT code, r²SCAN single point (68 atoms, 2×2×2 k-mesh): 41 s on 4 vCPUs (Intel Xeon).", "Our DFT code, HSE06 single point with band energies (68 atoms, 4 k-points, bands at 3 k-points): 6.2 min on 32 vCPUs (Intel Xeon).", "Our DFT code, r²SCAN single point with band energies (68 atoms, 3×3×3 k-mesh, bands at 4 k-points): 40 s on 16 vCPUs (Intel Xeon).", "Our DFT code, r²SCAN DFPT Γ-point phonons, permittivity and Born charges with their ground state (68 atoms, 3×3×3 k-mesh, further k-points of its own for the field's response): 6.9 min on 16 vCPUs (Intel Xeon).", "pydefect, finite-size charge corrections, 14 runs: 2 to 3 s each on 4 vCPUs, summing to 29 s.", "Its runs, timed or not, include those on the perfect crystal, and any on an element, but not those behind its hull of competing phases."]}}